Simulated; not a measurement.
{"formula": "Cs2KAmBr6", "space_group": "Fm-3m", "property": "effective masses", "method": {"name": "r²SCAN+rVV10 without spin–orbit coupling or phonons, as the bare bands' conductivity masses, averaged over each edge's carriers at 300 K", "program": "The DFT code and BoltzTraP2 26.3.1"}, "notes": ["The distance to the next band is the least at one k-point, among the states within 0.1 eV of the edge.", "The masses are averaged over magnetic domains.", "A density-of-states mass is that of one band with both spins which would hold as many carriers.", "Spin–orbit coupling splits a degenerate valence top, and in our tests on nine cubic crystals made the holes' density-of-states mass 1.8 times lighter.", "The moments are held in their order, which a real crystal may have lost at 300 K. Another order, even of nearly the same energy, can halve or double a heavy mass.", "In reality an actinide's 5f bands are much changed by spin–orbit coupling and by correlation, which are left out, so the figures for any edge that is made of them are only a rough guide.", "The remaining notes are on the crystal's structure and ground state.", "Nearly all the compounds of Am from which the hull is built are copies of like elements' compounds, so a missing competing phase is likelier than usual.", "A partly filled 5f shell has several states in r²SCAN, and a calculation can end in one that is up to 0.1 eV per atom above the lowest, with another gap and another ranking of the magnetic orders. In our tests against measurement, r²SCAN bound trivalent americium too weakly, by about 0.8 eV for each Am atom, and tetravalent by 0.4. So it can make americium divalent where it really isn't.", "The ground state's moments on americium are the spins alone, without the orbital moments that spin–orbit coupling brings. In trivalent americium, the usual kind, the orbital moment cancels the spin, so americium may really have no moment.", "r²SCAN puts the filled 5f levels of americium too high and the empty ones too low, so the real gap may be much wider than r²SCAN's, as it was by 1.5 to 2 eV in our tests of three dioxides.", "With spin–orbit coupling a gap in r²SCAN+rVV10 is usually too narrow, so it needn't be nearer the real one than the gap without.", "r²SCAN+rVV10 can choose the wrong magnetic order, or give one to a crystal that really has none."], "caution": "Some of these results are doubtful; see the notes after them.", "structure": {"cell": {"a": 11.766}, "sites": [["Cs", "8c", 0.25, 0.25, 0.25], ["K", "4a", 0, 0, 0], ["Am", "4b", 0.5, 0.5, 0.5], ["Br", "24e", 0.2593, 0, 0]], "relaxed_in": "r²SCAN+rVV10", "starting_structure": "a guess, made by putting other elements into another crystal's structure, with its cell estimated from like compounds, by learned potentials and a fit to DFT's volumes"}, "values": {"electron_mass_mₑ": 8.1, "electron_density_of_states_mass_mₑ": 3.3, "effective_density_of_conduction_states_at_300_K_per_cm3": 1.5e+20, "conduction_bottom_at": "L", "distance_to_the_next_conduction_band_of_its_spin_eV": 3.34, "distance_to_the_conduction_bottom_of_the_other_spin_eV": 2.63, "hole_mass_mₑ": 11, "hole_density_of_states_mass_mₑ": 6.3, "effective_density_of_valence_states_at_300_K_per_cm3": 3.9e+20, "valence_top_at": "Γ", "distance_to_the_next_valence_band_of_its_spin_eV": 0.0, "distance_to_the_valence_top_of_the_other_spin_eV": 1.11}, "ground_state": {"method": "r²SCAN+rVV10", "program": "dft", "energy_above_hull_meV_per_atom": 39, "magnetic_order": "ferromagnetic", "kind_of_order_is_decided_in_this_method": false}, "notes_on_the_results": {"notes": ["Two bands of one spin meet at the valence top, to within 5 meV.", "The gap of these bands, 0.54 eV, is well under HSE06's, 2.66, so their edges may be other states than the real ones, or have other shapes.", "The remaining notes are on the crystal's structure and ground state.", "The magnetic order is undecided, since the lowest states are too close to rank with confidence. The spins lie 8.3 Å or more apart and hardly couple, so they would be paramagnetic at all but the lowest temperatures.", "A distortion to a lower symmetry strains the crystal by up to 1.5%, which is averaged out in the structure that is given."], "on_the_method": {"known_error": "We have no test on magnets or on bands as narrow as its electrons' and holes', whose masses depend strongly on the functional, and whose real carriers often hop as small polarons."}}, "run_times": {"this_property": ["r²SCAN+rVV10 single point with band energies, 5 runs (10 atoms, 98 k-points, spin-polarised): from 16 s (bands at 8 k-points) to 2.0 min (bands at 320 k-points) on 16 vCPUs, summing to 5.2 min.", "BoltzTraP2, band interpolation and Boltzmann transport (10 atoms, 4 bands, 97 irreducible k-points): 3 s on 4 vCPUs (AMD EPYC).", "Together these used 83 vCPU-minutes."]}}